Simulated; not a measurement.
{"formula": "Fe(C3H6O)2(SCN)2", "space_group": "P-1", "property": "lattice thermal conductivity", "of": {"temperature_K": 300}, "method": {"name": "the phonons' Boltzmann equation with three-phonon, four-phonon and isotope scattering but none by spins, and wave-like tunnelling between branches, on forces from r²SCAN+rVV10", "program": "The DFT code, phono3py 4.13 and FourPhonon 1.3, with our own scripts for the force constants", "known_error": "In our tests near 300 K, some in PBEsol, crystals that were too anharmonic for this method or had imaginary modes came out at 0.3 to 4 times the measured value."}, "notes": ["The forces are those of the ferromagnetic state that was calculated, at 0 K. Heat that the spins carry is left out, and so is their scattering of phonons. That scattering would lower the lattice's part, above all where the spins are disordered. In our test at 300 K, MnF₂, MnO and MnTe, and NiO and Fe₂O₃ with a U, came out at 0.7 to 1.4 times their measured conductivities, but Cr₂O₃ at 3.4 times.", "An element's sites are numbered in the order in which the structure lists them.", "Wavevectors q are in the reciprocal axes of the conventional cell.", "The remaining notes are on the crystal's structure and ground state.", "Without a U, the gap in r²SCAN+rVV10 of a compound with moments on an open d shell can be several times too narrow.", "r²SCAN+rVV10 can choose the wrong magnetic order, or give one to a crystal that really has none."], "caution": "Some of these results are doubtful; see the notes after them.", "structure": {"cell": {"a": 5.646, "b": 7.476, "c": 7.644, "alpha": 108.08, "beta": 100.25, "gamma": 96.9}, "sites": [["N", "2i", 0.24, 0.895, 0.8428], ["H", "2i", 0.0359, 0.5577, 0.7559], ["H", "2i", 0.1505, 0.6199, 0.4453], ["H", "2i", 0.1558, 0.3534, 0.6432], ["H", "2i", 0.3975, 0.5421, 0.1676], ["H", "2i", 0.406, 0.7295, 0.0651], ["H", "2i", 0.4795, 0.7825, 0.3141], ["Fe", "1a", 0, 0, 0], ["C", "2i", -0.0081, 0.4027, 0.6805], ["C", "2i", 0.103, 0.6916, 0.1941], ["C", "2i", 0.3613, 0.6854, 0.1798], ["C", "2i", 0.4136, 0.8583, 0.7847], ["O", "2i", 0.0322, 0.2313, 0.893], ["S", "2i", 0.3421, 0.1925, 0.2914]], "relaxed_in": "r²SCAN+rVV10", "starting_structure": "a measured one from the Crystallography Open Database"}, "values": {"conductivity_W_per_m_K": null}, "ground_state": {"method": "r²SCAN+rVV10", "program": "dft", "energy_above_hull_meV_per_atom": 219, "magnetic_order": "ferromagnetic", "kind_of_order_is_decided_in_this_method": false}, "notes_on_the_results": {"notes": ["The conductivity isn't settled, since at 300 K the calculated widths of its phonons are on average 80.5% of their frequencies, counting none as over 100%, and we trust this perturbation theory only up to 8%. Without four-phonon scattering, whose calculated rates are unsure once they are so high, the mean width would be 11.4%. The fitted force constants give no imaginary phonon.", "Much of the heat would pass by tunnelling between modes, which this method overestimates in a crystal of weakly bound layers, chains or molecules. The solution itself came to 4.31 W/(m K), as a mean over directions. That and the figures below may be far off, and count as no values. In our tests, crystals that were too anharmonic mostly came out at 0.4 to 0.9 times their measured conductivities, but CuI at 4 times. The force constants were fitted to the forces in 142 randomly displaced supercells, with Born charges found by perturbation theory with PBEsol+U, on the crystal as relaxed in that, with a U of 3.5 eV on Fe.", "By direction, the solution came to 4.61 W/(m K) along a, 4.23 along b and 4.03 along c, and its principal values are 3.42, 4.34 and 5.18. The lowest lies 44° from b. The lowest isn't settled, since much of it is tunnelling between modes, which this method overestimates across weakly bound layers or chains. The middle principal value, 4.34, may be too high, since 100% of it is tunnelling between modes, which this method overestimates across weakly bound chains or molecules.", "The heat capacity is 1.77 MJ/(m³ K). In displacements as large as classical thermal motion's, the cubic forces are 16% of the harmonic ones. The strongest bonds set that figure, which says little of a loosely held atom. Over all the modes, most of which carry little heat, the phonons' widths are on average 80.5% of their frequencies, and would be 11.4% without four-phonon scattering. Four-phonon collisions make 92% of the scattering of those that carry the heat.", "Half of the heat is carried by phonons below 47 cm⁻¹, and nine tenths below 454, in a spectrum that reaches 3173 and whose widest gap runs from 2145 to 3009. Half is carried by free paths of over 0.10 nm, in modes that hold 1.7% of the heat capacity. Half is carried by phonons that are faster than 1.8 km/s, and half by those that live longer than 0.07 ps. These medians follow whichever modes still carry the heat, so more scattering can raise them.", "By frequency, in steps of 100 cm⁻¹ from zero, the shares of the heat are 76, 2, 6, 0, 10 and 1%, with 4% above 600. By branch, counted from the lowest at each wavevector, the first 6 carry 20, 25, 23, 3, 3 and 1%, and the other 75 together 25%.", "These are the 8 modes with the largest shares of the heat on this mesh of 245 wavevectors, each with its number of equivalent wavevectors, its frequency, speed and lifetime, and their joint share: branch 3 at q = (1/7, 0, −1/5), ×2, 49 cm⁻¹, 4.3 km/s, 0.12 ps, 7.5%; branch 1 at q = (1/7, 0, 0), ×2, 13 cm⁻¹, 1.7 km/s, 0.44 ps, 4.6%; branch 3 at q = (0, 0, 1/5), ×2, 32 cm⁻¹, 3.1 km/s, 0.10 ps, 3.5%; branch 2 at q = (1/7, 0, −1/5), ×2, 26 cm⁻¹, 2.4 km/s, 0.13 ps, 2.7%; branch 2 at q = (0, 1/7, 0), ×2, 12 cm⁻¹, 2.0 km/s, 0.20 ps, 2.2%; branch 3 at q = (0, 1/7, −1/5), ×2, 31 cm⁻¹, 2.7 km/s, 0.07 ps, 1.9%; branch 2 at q = (0, 0, 1/5), ×2, 15 cm⁻¹, 1.9 km/s, 0.13 ps, 1.8%; branch 2 at q = (1/7, 1/7, −1/5), ×2, 31 cm⁻¹, 2.4 km/s, 0.10 ps, 1.8%. The modes nearest Γ also stand for the longer waves that the mesh misses, so their shares, and those of the lowest frequencies, depend on the mesh. The four-phonon rates are sampled at random, so the lifetime and share of a mode that is scattered mostly that way can be far off.", "It would be 7% higher without four-phonon scattering, the same with one isotope of each element, and the same by relaxation times, which treat every collision as resisting the flow. Tunnelling between modes gives 100% of it, or 4.3 W/(m K), which is left out of the shares of the heat above. In grains of 100 nm, whose walls scatter every phonon, it is 4.31 W/(m K), or 100% as much. That includes 4.3 W/(m K) of tunnelling, which was calculated again with the walls' scattering added to the modes' widths. Of the heat in those grains, tunnelling aside, half is carried below 47 cm⁻¹ and nine tenths below 454, and the lowest three branches carry 68%. Tunnelling isn't calculated again for the mean values without four-phonon scattering and with one isotope of each element, but is held at 4.3 W/(m K).", "By the fitted force constants, the lowest optical mode at Γ is 58 cm⁻¹, with 59% of its kinetic energy on S and 25% on C (11% on C3); and the lowest mode of the waves that double the cell, at q = (0, 0, 1/2), is 23 cm⁻¹, moving the atoms mostly along b, with 33% of its kinetic energy on C, 25% on S, 18% on Fe and 11% on O. Under 40 cm⁻¹ the fit can be off by tens of cm⁻¹, and can hide a weak instability. A mode can be low because its atoms are heavy, so these shares needn't show which atom is held most loosely.", "At 300 K its phonons are strongly damped. Heat then also shifts their frequencies, which is left out, and can change the value by a third or more. The widths and the four-phonon share may be too high, and the conductivity too low, since the crystal has stiff bonds, with phonons up to 3173 cm⁻¹, and where such bonds swing, as in a molecular ion, this method can overstate four-phonon scattering. Hydrogen's zero-point motion is large, and its effect on the force constants is left out. In our test, r²SCAN gave LiH 1.5 times its measured conductivity, and NaH 3 times a pressed pellet's.", "In its harmonic spectrum, by frozen waves, a mode at Γ or on the zone's boundary is too soft, beside the calculation's noise, to be sure of its frequency or that it's real.", "The remaining notes are on the crystal's structure and ground state.", "Its volume ends 5% smaller than in the measured structure from which it began. The calculation leaves out thermal and zero-point expansion.", "The magnetic order is undecided, since the lowest states are too close to rank with confidence."]}, "run_times": {"this_property": ["Drawing of randomly displaced supercells: 5 s on 4 vCPUs (AMD EPYC).", "r²SCAN+rVV10 single point, 146 runs (spin-polarised): from 13 s (81 atoms, 9 k-points) to 4.6 min (135 atoms, 2×2×2 k-mesh) on 16 vCPUs, summing to 2.6 h.", "PBEsol+U single point, 2 runs (27 atoms, 36 k-points, spin-polarised): 6 to 11 s each on 16 vCPUs.", "PBEsol+U search for the lowest filling of the orbitals (27 atoms, 12 k-points, spin-polarised, light settings): 14 s on 4 vCPUs (Intel Xeon).", "PBEsol+U relaxation, 3 runs (27 atoms, spin-polarised): from 14 s (36 k-points, 2 steps) to 27 s (128 k-points, 2 steps) on 16 vCPUs, summing to 68 s.", "PBEsol+U single point with band energies, 3 runs (27 atoms, 128 k-points, spin-polarised): from 10 s (bands at 15 k-points) to 25 s (bands at 53 k-points) on 16 vCPUs, summing to 49 s.", "PBEsol+U DFPT permittivity and Born charges with their ground state (27 atoms, 48 k-points, further k-points of its own for the field's response, spin-polarised): 3.5 min on 16 vCPUs (Intel Xeon).", "phono3py and FourPhonon, phonon Boltzmann transport with three-phonon scattering and randomly sampled four-phonon processes, after a fit of force constants to given forces (27 atoms, 245 three-phonon q-points): 23 min on 16 vCPUs (AMD EPYC).", "Together these used 49 vCPU-hours."]}}